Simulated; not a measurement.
{"formula": "HfB2O5", "space_group": "P2_1/c", "property": "the elastic constants, and the bulk, shear and Young's moduli", "method": {"name": "small strains, starting from the crystal as relaxed in MS2", "program": "VASP 6.6.1", "run_in": "MS2", "as_run": ["VASP strained the relaxed crystal, in MS2."], "in_general": "The cell is strained slightly along each independent direction, its atoms are relaxed, and the elastic constants are read from the stresses, in the ground state's own method and magnetic order. The moduli are Hill's means for a dense polycrystal at 0 K. They say how a perfect crystal gives at first, and nothing of when it yields or breaks. Our DFT code, VASP or ABINIT gives the forces and stresses, and our own scripts fit the constants to them. Outside our DFT code they also relax the atoms, and they correct VASP's stress for its cutoff."}, "notes": ["VASP strained the relaxed crystal, in MS2."], "structure": {"cell": {"a": 4.372, "b": 6.892, "c": 8.945, "beta": 90.74}, "sites": [["Hf", "4e", 0.0012, 0.1125, 0.1708], ["B", "4e", 0.4646, 0.0871, 0.6666], ["B", "4e", 0.473, 0.7292, 0.5767], ["O", "4e", 0.212, 0.5904, 0.8209], ["O", "4e", 0.2312, 0.5966, 0.5321], ["O", "4e", 0.3038, 0.1552, 0.8078], ["O", "4e", 0.3291, 0.6049, 0.1508], ["O", "4e", 0.3465, 0.2217, 0.5545]], "relaxed_in": "MS2", "starting_structure": "a calculated one from the Materials Project"}, "values": {"bulk_modulus_in_GPa": 241, "shear_modulus_in_GPa": 148, "Young's_modulus_in_GPa": 370}, "notes_on_the_results": {"notes": ["Elastic constants in GPa (atoms relaxed under strains of about 1%, x along a and y in the plane of a and b): C₁₁ = 419, C₁₂ = 149, C₁₃ = 112, C₂₂ = 471, C₂₃ = 160, C₃₃ = 465, C₄₄ = 159, C₅₅ = 141, C₆₆ = 138, C₁₅ = −29.7, C₂₅ = −1.1, C₃₅ = −29.0, C₄₆ = −10.2.", "A polycrystal, by Hill's mean: bulk modulus 241 GPa, shear modulus 148 GPa, Young's modulus 370 GPa, Poisson's ratio 0.24."]}, "run_times": {"this_calculation": ["The learned potential PET-OMat, finite-difference Hessian to precondition DFT's relaxation, 9 runs (32 atoms): 10 to 23 s each on 4 vCPUs, summing to 2.9 min.", "VASP, MS2 relaxation in a fixed cell for the elastic constants, 9 runs (32 atoms, 72 k-points): from 7.1 min (3 steps) to 15 min (4 steps) on 16 vCPUs, summing to 89 min.", "Together these used 24 vCPU-hours."]}}